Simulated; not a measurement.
{"formula": "MgTa2O6", "space_group": "P4_2/mnm", "property": "vacancy", "of": {"defect": "Mg vacancy", "charge": 0}, "method": {"name": "r²SCAN supercell, relaxed in a fixed cell", "program": "dft", "known_error": "In 25 pure metals the vacancy's energy was 0.3 eV from the measured one on average and up to 1.1 eV off, and five vacancies other than O's in compounds with a gap were 0.2 to 1.1 eV too low; no alloy or metallic compound was checked, and of magnetic compounds only two oxides, whose O vacancies were 0.3 and 0.9 eV too high."}, "notes": ["It is in a supercell of 90 atoms that repeats every 10.3 Å.", "In the compound the chemical potential of Mg is at most its element's, and wherever it is lower, the vacancy costs less by as much.", "Only the neutral defect was calculated, though in a crystal with a gap a charged one may cost less.", "The values leave out spin–orbit coupling.", "The remaining notes are on the crystal's structure and ground state.", "A real form can lie above another if it is made at high pressure or temperature. DFT can also misrank two forms, as r²SCAN puts rutile above anatase, and hcp Co above bcc.", "In a wide-gap oxide of Ti, V, Nb, Ta, Mo or W, the gap in r²SCAN is typically 0 to 15% below the measured edge of absorption, by our tests."], "caution": "Some of these results are doubtful; see the notes after them.", "structure": {"cell": {"a": 4.724, "c": 9.191}, "sites": [["Mg", "2a", 0, 0, 0], ["Ta", "4e", 0, 0, 0.3322], ["O", "4f", 0.3106, 0.3106, 0], ["O", "8j", 0.2977, 0.2977, 0.3244]], "relaxed_in": "r²SCAN", "starting_structure": "a measured one from the Crystallography Open Database"}, "values": {"formation_energy_with_its_atom_put_in_its_element_eV": 9.22, "the_same_with_no_atom_moved_eV": 10.63, "element_as": "hcp Mg (space group P6_3/mmc)", "change_of_net_moment_muB": 0.0}, "ground_state": {"method": "r²SCAN", "program": "dft", "energy_above_hull_meV_per_atom": 6, "magnetic_order": "none"}, "notes_on_the_results": {"notes": ["Relaxing moves the nearest atoms: 6 O by 0.11 Å outwards on average.", "The crystal's gap in r²SCAN is 3.40 eV, and the vacancy leaves 2.0 holes in the valence band or near it. Electrons or holes crowd the band of so small a cell, and an estimate of that, 0.43 eV, has been taken off the energy. Even so, the vacancy's energy can lie 0.5 eV from a lone one's.", "Many real oxides, nitrides and halides trap a hole on one or two anions beside a cation's vacancy, and a functional without exact exchange tends to spread it. So such a vacancy's empty levels may lie much deeper in the gap, and nothing here shows that it is a shallow acceptor.", "A learned potential (PET-OMat) gave DFT its first guess, and found no other low minimum by pushing the atoms around this vacancy. Three further starting structures for DFT had a new bond between two of the vacancy's anions. Those gave no clearly lower form. Also relaxed: the same site from a starting structure with bonded anions, 0.75 eV higher (its largest move is O's 1.11 Å and its shortest new contact is O–O at 1.45 Å); the same site from a starting structure with bonded anions, 1.36 eV higher (its largest move is O's 1.50 Å, its shortest new contact is O–O at 1.44 Å and its highest filled level lies about 0.7 eV above the valence band); the same site from a starting structure with bonded anions, 2.05 eV higher (its largest move is O's 0.92 Å, its shortest new contact is O–O at 1.44 Å and its highest filled level lies about 0.5 eV above the valence band).", "The remaining notes are on the crystal's structure and ground state.", "The crystal lies 6 meV per atom above another structure of this formula, one built by analogy with a form of CdTa₂O₆, in space group Pbcn."]}, "run_times": {"this_property": ["The learned potential PET-OMat, relaxations of a supercell with a vacancy (89 atoms, 1 defect position): 60 s on 16 vCPUs (Intel Xeon).", "r²SCAN relaxation in a fixed cell, 6 runs (8 k-points): from 32 s (89 atoms, 5 steps) to 1.8 min (89 atoms, 14 steps) on 16 vCPUs (AMD EPYC), summing to 6.1 min.", "r²SCAN single point, 11 runs (89 atoms, spin-polarised): from 31 s (8 k-points) to 74 s (18 k-points) on 16 vCPUs (AMD EPYC), summing to 10 min.", "r²SCAN single point, 2 runs (18 atoms): 11 s (40 k-points) and 22 s (90 k-points) on 4 vCPUs (Intel Xeon).", "Together these used 4.7 vCPU-hours.", "Its runs, timed or not, include those on the perfect crystal, but not any shared ones behind its element's energy."]}}